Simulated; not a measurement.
{"formula": "Ga2SiSe", "space_group": "I-42d", "property": "point defect", "of": {"defect": "Pm on Ga's site"}, "method": {"name": "r²SCAN supercell at one k-point, searched from several starting structures in PBEsol, corrected for its size, and set against HSE06's band edges, with the 4f electrons of Pm held in the core, as many as Pm³⁺ has", "program": "VASP 6.6.1, with our DFT code for the band edges and the permittivity, and pydefect 0.10.1 for the correction", "known_error": "This sort of defect wasn't checked systematically, but donors' levels deeper than 0.1 eV were 0.4 eV from measured ones on average, and anion vacancies' 0.6 eV; any level at which the 4f shell of Pm gains or loses an electron is missing, and so is any charge that needs one; formation energies were 0.5 eV off for Schottky and Frenkel pairs, nearly all in halides, and a like calculation of neutral oxygen vacancies was 0.8 eV off."}, "notes": ["Charges from +2 to −2 were calculated, in a supercell of 48 atoms whose images lie 10.7 Å apart. There, at one mean-value k-point, away from Γ, VASP relaxed 17 defect structures with PBEsol, and then, with r²SCAN, the best at each charge that the defect held. A relaxation stops, often at its first step in the second functional, once it is predicted to gain under 4 meV more in the first or 8 meV in the second, and that gain is counted. One that runs out of steps may have up to 50 meV left. The size correction (after Kumagai and Oba) uses a static permittivity of 14.1 to 14.6 by axis.", "The 4f electrons of Pm are held in the core, so any band edge, level or trapping that they would bring is left out.", "The remaining notes are on the crystal's structure and ground state.", "The gap in r²SCAN is typically 20 to 30% too narrow, by our tests."], "caution": "Some of these results are doubtful; see the notes after them.", "structure": {"cell": {"a": 5.679, "c": 11.481}, "sites": [["Ga", "8d", 0.2233, 0.25, 0.125], ["Si", "4a", 0, 0, 0], ["Se", "4b", 0, 0, 0.5]], "relaxed_in": "r²SCAN", "starting_structure": "a calculated one from the Alexandria database"}, "values": {"host_band_gap_eV": 1.75, "stable_charges": [2, 0], "transition_levels": [{"charges": "+2/0", "above_valence_band_eV": 0.35, "below_conduction_band_eV": 1.4}], "formation_energy_with_fermi_level_at_valence_band_top_eV": {"+2": 2.43, "+1": 2.97, "0": 3.13, "-1": 5.14, "-2": 7.33}, "formation_energy_with_fermi_level_in_mid_gap_eV": 3.13, "growth_for_these_energies": {"favours_the_defect": "most", "chemical_potentials_from_elements_at_0_K_eV": {"Pm": -3.45, "Ga": 0.0}, "in_equilibrium_with": ["the phases into which the crystal would decompose, in its place", "elemental Ga", "solid GaSe from the Materials Project", "solid Pm₂Se₃ from the Materials Project"]}, "capture_of_a_carrier": {"charge_before": 2, "captures": "electron", "zero_phonon_line_eV": 1.21, "relaxation_energy_eV": 0.32, "mean_phonon_energy_meV": 17, "huang_rhys_factor": 18.5, "classical_barrier_to_nonradiative_capture_eV": 0.61, "emission_peak_if_radiative_eV": 0.89, "emission_width_at_300_K_eV": 0.31}}, "ground_state": {"method": "r²SCAN", "program": "our DFT code", "energy_above_hull_meV_per_atom": 37, "magnetic_order": "none"}, "notes_on_the_results": {"notes": ["Aligned by the mean electrostatic potential, HSE06's valence-band top lies 0.19 eV below r²SCAN's, and its conduction-band bottom 0.19 eV above r²SCAN's, whose gap is 1.38 eV with the supercell's settings. Unless it is said below, a deep level stays put while those edges move, so its depth changes by that edge's shift.", "The level (+2/0) takes more than one electron at once (negative U), and there the charge +1 lies 0.19 eV higher. No negative state was found to be stable in the gap (though the crossing (0/−1) lies only 0.26 eV inside the conduction band).", "At a charge of 0, it has 2 Si at 2.76 to 3.02 Å, 2 Se at 2.77 Å and 2 Ga at 3.36 Å, where Ga had 2 Si at 2.38 Å and 2 Se at 2.56 Å, and lies 1.1 Å off the site. At a charge of +2, it has 2 Se at 2.82 Å, 2 Si at 2.96 to 3.02 Å and 1 Ga at 3.25 Å, where Ga had 2 Si at 2.38 Å and 2 Se at 2.56 Å, and lies 1.0 Å off the site, and one Si atom has moved 1.2 Å away from the defect's site, and two Si have formed a bond of 2.46 Å.", "At a charge of −2 it or the atoms near it can rearrange, but the best such structure that was found misses being stable by 0.69 eV where it comes nearest: it has 2 Se at 2.80 Å, 2 Si at 2.91 Å and 2 Ga at 3.40 Å, where Ga had 2 Si at 2.38 Å and 2 Se at 2.56 Å, and lies 1.2 Å off the site, and 2 Se atoms have moved 0.7 to 0.9 Å away from the defect's site.", "These energies put the crystal 37 meV per atom above its competing phases of other formulas, so it is taken as level with them, which narrows the chemical potentials' range or fixes them.", "At a charge of +2 the defect can capture an electron from the conduction-band bottom, which frees 1.21 eV. The atoms then move, by 4.9 amu^½ Å in mass-weighted distance, and give 0.32 eV to phonons, so the emission peaks at 0.89 eV. Of that relaxation, 0.02 eV is the correction for the cell's size, mostly for the ions' polarisation beyond it. The motion and its forces are only those within the cell. By the forces that set off that motion, the phonons' mean energy is 17 meV, and so the Huang–Rhys factor is 18. That makes the band 0.18 eV wide at half its height in the cold, and 0.31 eV at 300 K. The two states' parabolas cross 0.61 eV up, which is the classical barrier to capture without light. Any error in HSE06's gap passes into these energies. This capture is at the level (+2/+1), 0.54 eV above the valence-band top and 1.21 eV below the conduction-band bottom. That isn't among the levels above, since the state at a charge of +1 misses being stable by 0.19 eV where it comes nearest. In that state, with one unpaired electron and 63% of the atoms' spin on one Si, one Pm and one Ga, it has 2 Se at 2.81 to 2.83 Å, 2 Si at 2.93 to 2.97 Å and 1 Ga at 3.26 Å, where Ga had 2 Si at 2.38 Å and 2 Se at 2.56 Å, and lies 1.0 Å off the site, and one Si atom has moved 1.1 Å away from the defect's site. Stiff modes rule the phonons' mean energy, so the Huang–Rhys factor is a lower bound. This isn't the light of a transition within Pm's own d or f shells, which wasn't calculated. In our tests in GaN, this method's emission peaks were 0.15 to 0.9 eV too low.", "At a charge of −1, where it isn't stable, the last carriers may be the band's own, which only so small a cell holds near the defect. An electron that might trap itself beside it wasn't sought. This Pm has no valence electron left to give once the defect's charge is 0, so at +2 the further holes are on the host's atoms. Only the nearest neighbours are listed, so longer bonds may be left out."]}, "run_times": {"this_property": ["Our DFT code, r²SCAN single point (8 atoms, 75 k-points): 6 s on 4 vCPUs (AMD EPYC).", "Our DFT code, HSE06 single point with band energies (8 atoms, 75 k-points, bands at 2 k-points): 37 s on 16 vCPUs (AMD EPYC).", "Our DFT code, r²SCAN single point with band energies (8 atoms, 5×5×5 k-mesh, bands at 4 k-points): 9 s on 4 vCPUs (AMD EPYC).", "Our DFT code, r²SCAN DFPT Γ-point phonons, permittivity and Born charges with their ground state (8 atoms, 147 k-points, further k-points of its own for the field's response): 42 s on 16 vCPUs (AMD EPYC).", "pydefect, finite-size charge corrections, 20 runs: 2 to 3 s each on 4 vCPUs (AMD EPYC), summing to 42 s.", "Its runs, timed or not, include those on the perfect crystal, and any on an element, but not those behind its hull of competing phases."]}}